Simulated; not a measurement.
{"formula": "TiSn(BO3)2", "space_group": "R-3", "property": "electronic permittivity and Born charges", "method": {"name": "HSE06 perturbation theory, with the ions held, on the structure from r²SCAN", "program": "dft", "known_error": "In our tests of HSE06 on 19 crystals without moments, the electronic permittivity was typically 2% from the measured one, and at worst 35% too low."}, "notes": ["The indices and the reflectance, at normal incidence, hold well below the gap and above the vibrations, and the polarisability is by Clausius and Mossotti's relation. A single permittivity is a mean over directions, and the single index and the reflectance follow from the mean electronic permittivity. The principal indices are listed lowest first, and the birefringence is their spread.", "Tensors have x along a and y in the plane of a and b, and a Born tensor is that of the atom at its site's listed position, with a row for each direction of the field.", "The values leave out spin–orbit coupling.", "The remaining notes are on the crystal's structure and ground state.", "The gap in r²SCAN is typically 20 to 30% too narrow, by our tests."], "caution": "Some of these results are doubtful; see the notes after them.", "values": {"electronic_permittivity": 4.74, "refractive_index": 2.18, "principal_refractive_indices": [2.131, 2.198, 2.198], "birefringence": 0.067, "reflectance_below_the_gap": 0.137, "electronic_polarisability_Å3_per_formula_unit": 14.7, "electronic_permittivity_tensor": [[4.83, 0, 0], [0, 4.83, 0], [0, 0, 4.54]], "born_charges_e": [{"site": "Ti", "mean": 6.05, "tensor": [[6.1, 0.07, 0], [-0.07, 6.1, 0], [0, 0, 5.94]]}, {"site": "Sn", "mean": 3.79, "tensor": [[3.51, -0.14, 0], [0.14, 3.51, 0], [0, 0, 4.34]]}, {"site": "B", "mean": 2.64, "tensor": [[3.61, 0.12, 0], [-0.12, 3.61, 0], [0, 0, 0.71]]}, {"site": "O", "mean": -2.52, "tensor": [[-3.06, -0.6, -1.15], [-0.54, -2.55, 0.36], [-1.08, 0.41, -1.95]]}]}, "structure": {"cell": {"a": 4.898, "c": 16.073}, "sites": [["Ti", "3a", 0, 0, 0], ["Sn", "3b", 0, 0, 0.5], ["B", "6c", 0, 0, 0.264], ["O", "18f", 0.0266, 0.4233, 0.4048]], "relaxed_in": "r²SCAN", "starting_structure": "a calculated one, made by putting other elements into a structure from the Materials Project or the Crystallography Open Database and relaxing it with the learned potential PET-OMat"}, "ground_state": {"method": "r²SCAN", "program": "dft", "energy_above_hull_meV_per_atom": 66, "magnetic_order": "none"}, "notes_on_the_results": {"notes": ["The structure's stability wasn't tested in HSE06. In r²SCAN a vibration at Γ is imaginary, at 82i cm⁻¹."]}, "run_times": {"this_property": ["HSE06 single point (10 atoms, 50 k-points): 6 s on 16 vCPUs (AMD EPYC).", "HSE06 DFPT permittivity and Born charges with their ground state (10 atoms, 50 k-points, further k-points of its own for the field's response): 25 s on 16 vCPUs (AMD EPYC).", "Together these used 8.3 vCPU-minutes."]}}